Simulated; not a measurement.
{"formula": "Ge7Si25", "space_group": "P1", "property": "surface energy and band edges", "of": {"face": "(0 0 1)", "terminations": ["Ge3Si, with 4 Si at 1.97 Å beneath it as cut", "GeSi3, with GeSi3 at 1.94 Å and 4 Si at 3.86 Å beneath it as cut"]}, "method": {"name": "r²SCAN on a slab, with HSE06 for the band edges that are marked so", "program": "dft", "known_error": "In our tests on ten faces, ionisation energies were on average 0.4 eV off in HSE06 and 0.8 in r²SCAN, and up to 1.1 and 1.7 too low (MgO), and seven faces' affinities 0.3 and 0.4 eV off on average, and up to 0.9 and 1.2; the surface energy is untested."}, "notes": ["The band edges given are the crystal's own.", "The surface stress is rough: in our test on one face of a metal, it went from 0.8 to 1.9 N/m with the mesh and the thickness.", "The cut breaks 4.7 Ge–Si (2.39 to 2.40 Å), 2.3 Ge–Ge (2.44 Å) and 2.3 Si–Si (2.36 Å) bonds per nm², for the two new faces together.", "The slab's two sides differ, so its energy and stress are their means, and any pair of numbers is in the order of the terminations.", "The slab is bare and stoichiometric. A learned potential (PET-OMat) chose its cut and starting positions, from which r²SCAN relaxed it, with its middle held. A reconstruction may have been missed."], "caution": "Some of these results are doubtful; see the notes after them.", "structure": {"cell": {"a": 6.721, "b": 6.722, "c": 15.523, "alpha": 90, "beta": 90, "gamma": 70.53}, "sites": [["Ge", "1a", 0, 0, 0], ["Ge", "1a", 0.0003, 0.5004, 0.1248], ["Ge", "1a", 0.3725, 0.873, 0.7513], ["Ge", "1a", 0.3789, 0.8723, 0.2521], ["Ge", "1a", 0.8712, 0.3775, 0.2544], ["Ge", "1a", 0.8729, 0.3722, 0.751], ["Ge", "1a", 0.9951, 0.9949, 0.2534], ["Si", "1a", -0.0001, 0.4999, 0.3804], ["Si", "1a", -0.0005, 0.4994, 0.625], ["Si", "1a", -0.0003, 0.4998, 0.8767], ["Si", "1a", 0.3733, 0.3736, 0.3782], ["Si", "1a", 0.373, 0.3732, 0.6259], ["Si", "1a", 0.3732, 0.3735, 0.8771], ["Si", "1a", 0.3729, 0.8734, 0.5022], ["Si", "1a", 0.3786, 0.8727, 0.0012], ["Si", "1a", 0.3792, 0.3729, 0.1258], ["Si", "1a", 0.4953, 0.4953, 0.2525], ["Si", "1a", 0.4949, 0.4948, 0.7514], ["Si", "1a", 0.5003, 0.0002, 0.1249], ["Si", "1a", 0.4998, -0.0002, 0.3795], ["Si", "1a", 0.4995, -0.0004, 0.625], ["Si", "1a", 0.4999, -0.0003, 0.8775], ["Si", "1a", 0.5, 0.4998, 0.0009], ["Si", "1a", 0.4995, 0.4995, 0.5021], ["Si", "1a", 0.8705, 0.8768, 0.1257], ["Si", "1a", 0.8716, 0.3773, 0.9991], ["Si", "1a", 0.8722, 0.8719, 0.3808], ["Si", "1a", 0.8722, 0.8718, 0.8747], ["Si", "1a", 0.8733, 0.3726, 0.5026], ["Si", "1a", 0.8728, 0.8726, 0.6259], ["Si", "1a", 0.9948, 0.9947, 0.7506], ["Si", "1a", 0.9995, 0.9994, 0.503]], "relaxed_in": "r²SCAN", "starting_structure": "a calculated one from the Open Quantum Materials Database", "slab": {"atoms": 64, "thickness_A": 31.0, "surface_cell": {"a": 6.72, "b": 6.72, "gamma": 70.5}}}, "values": {"mean_surface_energy_J_per_m2": 1.56, "ionisation_energy_eV": [4.88, 5.17], "electron_affinity_eV": [4.17, 4.46], "ionisation_energy_hse06_eV": [5.1, 5.31], "electron_affinity_hse06_eV": [4.04, 4.25], "work_function_eV": [4.8, 5.09], "mean_tensile_surface_stress_averaged_over_directions_N_per_m": 0.8, "outer_atoms_move_out_from_slab_middle_A": [{"Ge": {"least": -0.43, "greatest": 0.38}, "Si": -0.53}, {"Ge": 0.33, "Si": {"least": -0.53, "greatest": 0.15}}]}, "ground_state": {"method": "r²SCAN", "program": "dft", "energy_above_hull_meV_per_atom": 6, "magnetic_order": "none"}, "notes_on_the_results": {"notes": ["The slab has no gap, because its faces have states of their own or charge passes between them. Moments or a larger reconstruction could open a gap and lower the energy.", "Broken Ge–Si, Ge–Ge and Si–Si bonds may be left dangling, and a face that rebonds can have a far lower energy and other band edges.", "HSE06 was run on a mesh that is coarse for a slab with no gap, so its band edges are less sure.", "Another cut of this face gives 1.61 J/m², as the mean of its two sides.", "The remaining notes are on the crystal's structure and ground state.", "At its size, the gap in r²SCAN is typically 20 to 40% too narrow, by our tests, and can be under half the real one."]}, "run_times": {"this_property": ["The learned potential PET-OMat, first guess at the structure, which DFT may not use (32 atoms): 9 s on 4 vCPUs (AMD EPYC).", "The learned potential PET-OMat, screening and relaxations of candidate slabs, 4 runs: from 41 s (at most 128 atoms, 1 face) to 4.4 min (at most 128 atoms, 15 faces) on 16 vCPUs, summing to 8.7 min.", "r²SCAN single point, 31 runs: from 11 s (32 atoms, 9 k-points, cell with vacuum) to 4.8 min (96 atoms, 36 k-points, cell with vacuum) on 16 vCPUs (AMD EPYC), summing to 63 min.", "r²SCAN relaxation in a fixed cell, 14 runs (cell with vacuum): from 29 s (32 atoms, 16 k-points, 7 steps) to 4.7 min (96 atoms, 18 k-points, 6 steps) on 16 vCPUs (AMD EPYC), summing to 25 min.", "r²SCAN single point with band energies, 4 runs: from 20 s (32 atoms, 24 k-points, bands at 1 k-point) to 5.0 min (96 atoms, 28 k-points, bands at 17 k-points, cell with vacuum) on 16 vCPUs (AMD EPYC), summing to 8.0 min.", "HSE06 single point with band energies (32 atoms, 18 k-points, bands at 4 k-points): 61 s on 32 vCPUs (AMD EPYC).", "HSE06 single point, 5 runs (cell with vacuum): from 7.3 min (32 atoms, 9 k-points) to 52 min (64 atoms, 6 k-points) on 16 vCPUs (AMD EPYC), summing to 2.5 h.", "Together these used 69 vCPU-hours.", "These runs were for 5 cuts of its faces together."]}}